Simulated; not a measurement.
{"formula": "Rb2NaAlP2", "space_group": "Ibam", "property": "effective masses", "method": {"name": "r²SCAN+rVV10 without spin–orbit coupling or phonons, as the bare bands' conductivity masses, averaged over each edge's carriers at 300 K", "program": "The DFT code and BoltzTraP2 26.3.1", "known_error": "In our tests against HSE06 with spin–orbit coupling, r²SCAN's mean masses were 8% off for the electrons of 12 semiconductors and 13% off for the holes of nine, which were mostly too light."}, "notes": ["A carrier's mass is the harmonic mean over directions.", "The distance to the next band is the least at one k-point, among the states within 0.1 eV of the edge.", "Values are capped at 50 mₑ. A heavier mass is only rough, and the interpolation's noise can make it far too light.", "Coordinates of k are in the reciprocal axes of the conventional cell.", "The remaining notes are on the crystal's structure and ground state.", "The gap in r²SCAN+rVV10 is typically 20 to 30% too narrow, by our tests."], "values": {"electron_mass_mₑ": 0.24, "electron_masses_by_direction_mₑ": {"along b": 0.23, "along a": 0.24, "along c": 0.25}, "electron_density_of_states_mass_mₑ": 0.23, "effective_density_of_conduction_states_at_300_K_per_cm3": 2.8e+18, "conduction_bottom_at": "Γ", "distance_to_the_next_conduction_band_eV": 0.29, "hole_mass_mₑ": 2.1, "hole_masses_by_direction_mₑ": {"along c": 1.0, "along a": 2.4, "along b": "over 50"}, "hole_density_of_states_mass_mₑ": 4.2, "effective_density_of_valence_states_at_300_K_per_cm3": 2.2e+20, "valence_top_at": "near k = (0.42, 0, 0)", "distance_to_the_next_valence_band_eV": 0.23}, "structure": {"cell": {"a": 6.639, "b": 15.108, "c": 6.325}, "sites": [["Rb", "8j", 0.23, 0.1763, 0], ["Na", "4a", 0, 0, 0.25], ["Al", "4b", 0.5, 0, 0.25], ["P", "8j", 0.198, 0.413, 0]], "relaxed_in": "r²SCAN+rVV10", "starting_structure": "a calculated one, made by putting other elements into a structure from the Materials Project or the Crystallography Open Database and relaxing it with the learned potential PET-OMat"}, "ground_state": {"method": "r²SCAN+rVV10", "program": "dft", "energy_above_hull_meV_per_atom": 0, "magnetic_order": "none"}, "notes_on_the_results": {"notes": ["Holes, whose edge lies at a point near k = (0.42, 0, 0): 1.01 mₑ along c, 2.38 along a and 51 along b, with a harmonic mean of 2.09. Their density-of-states mass, with all bands and valleys, is 4.25 mₑ. At the edge's own wavevector, the next band lies 0.42 eV lower. Among the states within 0.1 eV of the edge, that vertical distance falls to about 0.23 eV."]}, "run_times": {"this_property": ["r²SCAN+rVV10 single point with band energies (12 atoms, 32 k-points, bands at 34 k-points): 11 s on 4 vCPUs (Intel Xeon).", "r²SCAN+rVV10 single point with band energies, 5 runs (12 atoms, 32 k-points): from 7 s (bands at 88 k-points) to 13 s (bands at 320 k-points) on 16 vCPUs, summing to 48 s.", "BoltzTraP2, band interpolation and Boltzmann transport (12 atoms, 5 bands, 550 irreducible k-points): 15 s on 4 vCPUs (AMD EPYC).", "Together these used 15 vCPU-minutes."]}}